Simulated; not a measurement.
{"formula": "Mn2Co3Si", "space_group": "Cmmm", "property": "magnetic ground state among collinear orders", "method": {"name": "r²SCAN", "program": "dft", "known_error": "On metals of V to Ni other than oxides and halides in our tests, it told rightly whether a magnet has a net moment or is an antiferromagnet in 82 of 96, made strong magnets' net moments 14% too large on average, and gave moments to 13 of 22 that have no magnetic order. Its competing phases and elements may have used one too. Put on one zero, their energies agreed within 0.13 meV per atom in nine of ten, but about one magnetic run in fifty ended in another state."}, "notes": ["The moments are spins alone, and a site's is that within a sphere whose radius is about 0.4 of its atom's shortest bond.", "A label such as Mn1 counts that element's sites, in the structure's order.", "The polarisation is averaged over about 0.1 eV.", "Moments that are too large can reverse the polarisation's sign, as they do in iron.", "r²SCAN puts the magnetic metals Cr, Fe and Co too low in energy beside many of their compounds, so one that has been made can seem unstable, most of all where that element is among its competing phases.", "In our tests r²SCAN made most magnetic metals' net moments too large, a few by over half. A weak moment can be several times too large, and even a large one may not be real.", "r²SCAN's large moments on Mn made several metals' volumes over 5% too large in our tests."], "caution": "Some of these results are doubtful; see the notes after them.", "structure": {"cell": {"a": 3.972, "b": 11.975, "c": 5.627}, "sites": [["Mn", "2a", 0, 0, 0], ["Mn", "2d", 0, 0, 0.5], ["Mn", "4i", 0, 0.3335, 0], ["Co", "4l", 0, 0.5, 0.255], ["Co", "8n", 0, 0.17, 0.2619], ["Si", "4j", 0, 0.3383, 0.5]], "relaxed_in": "r²SCAN", "starting_structure": "a calculated one from the Alexandria database"}, "values": {"magnetic_order": "ferromagnetic", "kind_of_order_is_decided_in_this_method": true, "net_moment_μB_per_formula_unit": 9.13, "magnetisation_T": 1.59, "site_moments_μB": {"Mn1": 3.3, "Mn2": 2.96, "Mn3": 3.19, "Co1": 1.14, "Co2": 1.06, "Si": -0.09}, "spin_polarisation_at_fermi_level_percent": 71, "list_of_orders": [{"order": "parallel spins", "energy_meV_per_magnetic_atom": 0}, {"order": "spins opposed in none of the Co1–Mn2 pairs at 2.42 Å, none of the Co2–Mn2 pairs at 2.44 Å, none of the Co1–Mn1 pairs at 2.45 Å and all of the Co2–Mn3 pairs at 2.45 Å", "energy_meV_per_magnetic_atom": 52}, {"order": "spins opposed in none of the Co1–Mn2 pairs at 2.42 Å, none of the Co2–Mn2 pairs at 2.44 Å, all of the Co1–Mn1 pairs at 2.45 Å and none of the Co2–Mn3 pairs at 2.45 Å", "energy_meV_per_magnetic_atom": 93}, {"order": "spins opposed in all of the Co1–Mn2 pairs at 2.42 Å, all of the Co2–Mn2 pairs at 2.44 Å, none of the Co1–Mn1 pairs at 2.45 Å and none of the Co2–Mn3 pairs at 2.45 Å", "energy_meV_per_magnetic_atom": 93}]}, "ground_state": {"method": "r²SCAN", "program": "dft", "energy_above_hull_meV_per_atom": 58}, "notes_on_the_results": {"notes": ["By their coarse meshes of k-points, the list's energies can be several meV off.", "This is the lowest state found from 33 collinear starts. The list's distances and energies, per Mn or Co atom, are from rougher runs with fewer k-points, on the structure relaxed from parallel spins. With the two compared states relaxed and with the full k-points, the best other state lies 41 meV per Mn or Co atom higher. The list leaves out further states, from +120 up."]}}